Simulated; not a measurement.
{"formula": "AuPuBr6", "space_group": "C2/m", "property": "refractive index and optical absorption", "method": {"name": "r²SCAN+rVV10 by independent particles, moved to HSE06's gap, without excitons, local fields, phonons or spin–orbit coupling", "program": "dft", "known_error": "We have no test on magnets, and in our tests on 54 other crystals with direct gaps over 1.2 eV, it missed the refractive index measured below the gap by 3% on average."}, "notes": ["Spin–orbit coupling, which is left out, splits a partly filled f shell, and may change the gap and this spectrum markedly.", "The onsets share the error of HSE06's gap. We have no test on such magnets, and in our tests on four magnetic dioxides of actinides HSE06 missed the measured gap by 0.3 eV on average.", "The remaining notes are on the crystal's structure and ground state.", "A partly filled 5f shell has several states in r²SCAN, and a calculation can end in one that is up to 0.1 eV per atom above the lowest, with another gap and another ranking of the magnetic orders.", "r²SCAN puts the filled 5f levels of plutonium too high and the empty ones too low, so the real gap may be much wider than r²SCAN's, as it was by 1.5 to 2 eV in our tests of three dioxides.", "r²SCAN+rVV10 can choose the wrong magnetic order, or give one to a crystal that really has none."], "caution": "The crystal's structure or ground state is in some doubt; see the notes after the results.", "values": {"refractive_index_at_long_wavelengths": 2.34, "electronic_permittivity": 5.47, "refractive_index_at_589_nm": 2.59, "refractive_index_at_589_nm_by_polarisation": {"at 30° from c": 2.41, "along b": 2.61, "at 56° from a": 2.73}, "birefringence_at_long_wavelengths": 0.077, "birefringence_at_589_nm": 0.325, "abbe_number": null, "onset_of_direct_absorption_at_1_per_μm_eV": 1.21, "onset_above_band_gap_eV": 0.18, "onset_of_direct_absorption_at_10_per_μm_eV": 2.31, "direct_absorption_at_589_nm_per_μm": 3.5, "efficiency_of_an_ideal_solar_cell_0.5_μm_thick_by_direct_absorption_percent": 25.8}, "structure": {"cell": {"a": 6.927, "b": 11.453, "c": 6.998, "beta": 115.23}, "sites": [["Au", "2a", 0, 0, 0], ["Pu", "2d", 0, 0.5, 0.5], ["Br", "4i", 0.2738, 0, 0.7295], ["Br", "8j", 0.2291, 0.1708, 0.2363]], "relaxed_in": "r²SCAN+rVV10", "starting_structure": "a calculated one from the Alexandria database"}, "ground_state": {"method": "r²SCAN+rVV10", "program": "dft", "energy_above_hull_meV_per_atom": 55, "magnetic_order": "antiferromagnetic"}, "notes_on_the_results": {"notes": ["Every transition is moved up by 0.72 eV, which makes the least direct gap 1.06 eV, as in HSE06. The band gap in HSE06 is 1.03 eV, and without phonons nothing is absorbed between the two.", "The transition across r²SCAN+rVV10's least direct gap is forbidden or nearly so: its Kane energy 2|p|²/m is under 0.01 eV. No transition at that point up to 3.0 eV higher has a mean Kane energy of 1 eV.", "Some polarisation reaches 1 per μm at 1.19 eV, and at 1.44 eV all of them do, a spread of 0.25 eV. The first polarisation lies at 47° from c and the last along a, 70° apart.", "Up to 8 eV, the mean ε₂, smoothed by 0.1 eV, has 7 peaks, of which the lowest in energy and the most prominent are 1.6 at 1.9 eV, 4.4 at 2.5 eV, 3.8 at 5.8 eV and 4.7 at 7.2 eV.", "Light of 589 nm lies above the direct gap, so the index there is the real part of a complex one, which we haven't tested and which can change fast with the wavelength. The mean index doesn't rise from 656 nm to 486, where it is 2.41 and 2.05, so it has no Abbe number.", "The mean indices, the absorption, its onsets and the efficiency are from n and k averaged over the three principal polarisations, whose permittivities are the eigenvalues of the complex tensor. The electronic permittivity is the mean of those eigenvalues in the static limit, and so needn't be the mean index squared. At 589 nm the three polarisations have indices of 2.41, 2.61 and 2.73, and coefficients 4πk/λ of 8.2, 0.88 and 1.4 per μm. The onsets that are given for single polarisations are for linear ones, which needn't be these. Where the polarisations differ much, a real film or powder can be far from their mean, depending on its grains' size and orientation.", "Sunlight (AM1.5G) offers 46.7 mA/cm² above the band gap of 1.03 eV, of which a film 500 nm thick on a mirror, with no reflection at its front, absorbs 38.3. With only the radiative loss of a perfect absorber with that gap, a film's efficiency would be 25.8%. That is as uncertain as the absorption near the edge.", "The shift exceeds the gap that it corrects, so the strength of the absorption near the edge is uncertain. Where that absorption is strong, the index is uncertain too, even at long wavelengths. In a magnet one shift for all transitions is crude, and those within an ion's own shell, which colour many such crystals, are missing. Local fields would lower the index and the absorption most for light polarised perpendicular to its chains. With Pu, spin–orbit coupling could lower the edge by anything from almost nothing to about 1.2 eV, and no value from this spectrum is corrected for that. If p, d or f levels of Au and Pu form a band edge, spin–orbit coupling mixes them, which can brighten a weak or forbidden transition, though not one that parity forbids, and can shrink the spread between polarisations. r²SCAN+rVV10 misplaces the f levels of Pu, so the transitions from or to them are unreliable.", "The remaining notes are on the crystal's structure and ground state.", "The ground state's moments on plutonium are the spins alone, without the orbital moments that spin–orbit coupling brings. The real moments on plutonium, and their order, may be quite different, or they may vanish."]}, "run_times": {"this_property": ["HSE06 single point with band energies, 2 runs (16 atoms, 18 k-points, bands at 9 k-points, spin-polarised): 5.5 to 6.9 min each on 32 vCPUs (Intel Xeon).", "PBEsol+U single point, 2 runs (16 atoms, 8 k-points, spin-polarised): 26 to 54 s each on 4 vCPUs (Intel Xeon).", "PBEsol+U search for the lowest filling of the orbitals (16 atoms, 8 k-points, spin-polarised, light settings): 3.7 min on 4 vCPUs (Intel Xeon).", "r²SCAN+rVV10 single point with independent-particle optics, 2 runs (16 atoms, 96 k-points, spin-polarised): 1.7 min (1 k-point for the optics, 46 empty bands) and 20 min (112 empty bands, k·p interpolation between the k-points) on 16 vCPUs (Intel Xeon).", "Together these used 13 vCPU-hours."]}}